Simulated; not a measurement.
{"formula": "HfZr2N", "space_group": "Cmc2_1", "property": "phonon-limited electrical resistivity", "method": {"name": "Harmonic phonons and their coupling to the electrons by linear response in r²SCAN, without spin–orbit coupling, and then the Boltzmann equation, whose result our own script scales to the converged plasma energy", "program": "dft", "known_error": "In our tests it gave 0.35 to 1.6 times the measured resistivities of 37 compounds, and typically 0.85 times."}, "notes": ["The mesh of phonons stands for a supercell 12 Å wide. The electrons' smearing of 0.4 eV, with which the phonons were calculated, can hide a weak charge-density wave. For the sums over the Fermi surface, the phonons and their coupling were interpolated onto a much denser mesh.", "The resistivity that is given without an axis is the inverse of the conductivity's mean over directions, the mean free path is a mean too, and the plasma energy a root mean square.", "In our tests on 20 superconductors, λ in r²SCAN was typically 1.5 times the value inferred from experiment."], "caution": "Some of these results are doubtful; see the notes after them.", "values": {"resistivity_300K_microohm_cm": 62, "resistivity_by_axis_300K_microohm_cm": {"a": 39, "b": 140, "c": 64}, "resistivity_rise_300K_percent_per_K": 0.39, "resistivity_77K_microohm_cm": 8.2, "resistivity_of_8nm_wire_along_best_of_three_axes_300K_microohm_cm": 49, "current_weighted_mean_free_path_300K_nm": 3.9, "drude_lifetime_300K_fs": 12, "electronic_thermal_conductivity_by_wiedemann_franz_300K_W_per_m_K": 12, "plasma_energy_eV": 2.5, "plasma_energy_by_axis_eV": {"a": 3.2, "b": 1.6, "c": 2.5}, "root_mean_square_fermi_speed_1e6_m_per_s": 0.27, "states_of_both_spins_at_fermi_level_per_eV_per_atom": 0.59, "electron_phonon_coupling_lambda": 0.32, "transport_electron_phonon_coupling": 0.35, "phonon_energy_below_which_half_of_the_transport_coupling_lies_meV": 20, "phonon_energy_below_which_half_of_the_resistivity_at_77K_lies_meV": 17}, "structure": {"cell": {"a": 3.236, "b": 17.011, "c": 5.204}, "sites": [["Hf", "4a", 0, 0.1144, 0], ["Zr", "4a", 0, 0.2226, 0.4789], ["Zr", "4a", 0, 0.4418, -0.0003], ["N", "4a", 0, 0.3344, 0.7323]], "relaxed_in": "r²SCAN", "starting_structure": "a calculated one from the Alexandria database"}, "ground_state": {"method": "r²SCAN", "program": "dft", "energy_above_hull_meV_per_atom": 16, "magnetic_order": "none"}, "notes_on_the_results": {"notes": ["In μΩ cm, the resistivity is 1207 times the transport coupling, λ_tr, over the square of the plasma energy in eV, times 0.92 for how fully 300 K excites the phonons, and times 1.03 for the rest: the current favours the states that scatter least, and the bands change within kT of the Fermi level. The rise with temperature and the value at 77 K are by Ziman's formula, which at 77 K lay 10 to 80% above the full Boltzmann equation in our tests.", "The wire is a square one along a, the best of three directions at right angles, whose walls scatter every electron diffusely. Wires in other directions may differ: in our two tests on cubic metals, they gave up to 7% more in NiAl, and about twice as much in ReO₃.", "The mean free path isn't scaled to the converged plasma energy, and its convergence with the mesh for the Fermi surface wasn't checked. With an eighth of the points on the mesh for the Fermi surface, the resistivity comes out within 1%, and the wire's differs by under 1%. The full mesh's density of states is within 3% of the converged one. The phonons' own mesh wasn't refined. The phonons were calculated directly at none of the wavevectors that would double the primitive cell, so an instability there could be missed."]}, "run_times": {"this_property": ["r²SCAN single point (8 atoms, 60 k-points): 10 s on 4 vCPUs (Intel Xeon Platinum 8488C).", "r²SCAN single point (8 atoms, 630 k-points): 25 s on 16 vCPUs (Intel Xeon).", "r²SCAN relaxation (8 atoms, 288 k-points, 4 steps): 83 s on 4 vCPUs (AMD EPYC 7R43).", "r²SCAN DFPT electron–phonon coupling with its ground state, Boltzmann resistivity and Eliashberg equations (8 atoms, 405 k-points, 15-point q-mesh, 7,680-point fine k- and q-mesh): 24 min on 60 vCPUs (Intel Xeon).", "Together these used 25 vCPU-hours."]}}